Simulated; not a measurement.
{"formula": "Ba2Ag2SbAs", "space_group": "P-6m2", "property": "relaxed structure and formation energy", "method": {"name": "r²SCAN+rVV10", "program": "dft"}, "notes": ["A learned potential took the relaxation's first steps, and DFT finished it. No distortion of lower symmetry was looked for, except any that an order of spins or orbitals brings, so the crystal may be unstable against one.", "The hull is built from a list of measured and predicted phases of these elements, in the same method. Most of those were relaxed by a learned potential and then loosely by DFT, which in a few left the potential's cell as it was.", "In our tests the cohesive energies of 22 transition metals missed by 0.4 eV per atom on average, and a compound carries its elements' errors in proportion.", "A label such as Ag1 counts that element's sites, in the structure's order.", "The formation energy is relative to bcc Ba, fcc Ag, rhombohedral Sb and grey As.", "Our list of phases has no other structure of this formula, so none was compared.", "With spin–orbit coupling a gap in r²SCAN+rVV10 is usually too narrow, so it needn't be nearer the real one than the gap without."], "caution": "Some of these results are doubtful; see the notes after them.", "structure": {"cell": {"a": 4.734, "c": 9.046}, "sites": [["Ba", "2g", 0, 0, 0.2408], ["Ag", "1c", "1/3", "2/3", 0], ["Ag", "1f", "2/3", "1/3", 0.5], ["Sb", "1d", "1/3", "2/3", 0.5], ["As", "1e", "2/3", "1/3", 0]], "relaxed_in": "r²SCAN+rVV10", "before_relaxation": {"source": "a calculated one from the Open Quantum Materials Database", "space_group": "P-6m2", "cell": {"a": 4.791, "c": 9.16}, "sites": [["Ba", "2g", 0, 0, 0.2408], ["Ag", "1c", "1/3", "2/3", 0], ["Ag", "1f", "2/3", "1/3", 0.5], ["Sb", "1d", "1/3", "2/3", 0.5], ["As", "1e", "2/3", "1/3", 0]]}}, "values": {"formation_energy_eV_per_atom": -0.922, "energy_above_hull_meV_per_atom": 14, "cohesive_energy_eV_per_atom": 3.7, "band_gap_eV": 0.14, "gap_is_direct": true, "least_direct_gap_eV": 0.14, "density_g_per_cm3": 6.5, "volume_Å3_per_atom": 29.26, "magnetic_order": "none", "formation_energy_with_spin_orbit_eV_per_atom": -0.923, "band_gap_with_spin_orbit_eV": 0.0, "states_at_fermi_level_with_spin_orbit_per_eV_per_atom": 0.001, "dimensions_of_bonding": 3, "is_polar": false, "nearest_neighbours_Å": {"Ag–As": 2.73, "Ag–Sb": 2.73, "Ba–As": 3.49}, "neighbours": {"Ba": "3 As at 3.49 Å, 6 Ag (3 at 3.49 and 3 at 3.60 Å) and 3 Sb at 3.60 Å", "Ag1": "3 As at 2.73 Å and 6 Ba at 3.49 Å [AgAs₃ trigonal plane]", "Ag2": "3 Sb at 2.73 Å [trigonal plane]", "Sb": "3 Ag at 2.73 Å and 6 Ba at 3.60 Å", "As": "3 Ag at 2.73 Å and 6 Ba at 3.49 Å"}, "lowest_mixture_of_other_formulas": [{"formula": "BaAgAs", "space_group": "P6_3/mmc", "share_of_atoms": 0.5, "formation_energy_eV_per_atom": -0.948, "structure_is_from": "the Materials Project"}, {"formula": "BaAgSb", "space_group": "P6_3/mmc", "share_of_atoms": 0.5, "formation_energy_eV_per_atom": -0.925, "structure_is_from": "the Materials Project"}], "energy_above_that_mixture_meV_per_atom": 14}, "notes_on_the_results": {"notes": ["The values with spin–orbit coupling rest on a further run, with no atom moved. All the others leave it out. The states at the Fermi level that it has with the coupling are averaged over about 0.1 eV, and the mesh of k-points doesn't resolve so few.", "With a gap as narrow as this crystal's, r²SCAN+rVV10 can put the wrong valley lowest, as it does in Ge.", "Through its 3 As, Ba shares a face with 1 Ba, edges with 3 Ag, and corners with 12 Ba (Ba–As–Ba 85 to 134°) and 3 Ag. Through its 3 As, Ag1 shares edges with 6 Ba, and corners with 6 Ba and 6 Ag (Ag–As–Ag 120°). That count leaves out Sb.", "No moments survive from a start with parallel spins.", "The band gap is direct, at Γ.", "With spin–orbit coupling any gap is at most 0.04 eV.", "In r²SCAN+rVV10, a gap as narrow as this crystal's is often half the real one, or less."], "on_the_method": {"known_error": "On compounds with a large volume per atom in our tests, it missed measured formation enthalpies by 0.06 eV per atom and volumes by 1.7% on average. Its competing phases and elements may have used any of our builds. Put on one zero, their energies agreed within 0.13 meV per atom in nine of ten, but about one magnetic run in fifty ended in another state."}}, "run_times": {"relaxation_and_ground_state": ["The learned potential PET-MAD, first guess at the structure, which DFT may not use (6 atoms): 12 s on 4 vCPUs (AMD EPYC).", "r²SCAN+rVV10 single point, 5 runs (6 atoms): from 8 s (81 k-points, light settings) to 12 s (256 k-points) on 4 vCPUs (AMD EPYC), summing to 50 s.", "r²SCAN+rVV10 relaxation (6 atoms, 256 k-points, 5 steps): 22 s on 4 vCPUs (AMD EPYC).", "r²SCAN+rVV10 single point with band energies, 2 runs (6 atoms, 196 k-points): 11 s (bands at 3 k-points) and 12 s (bands at 84 k-points) on 4 vCPUs (AMD EPYC).", "r²SCAN+rVV10+SOC single point with band energies (6 atoms, 81 k-points, bands at 8 k-points): 17 s on 4 vCPUs (AMD EPYC).", "r²SCAN+rVV10+SOC single point with density of states (6 atoms, 144 k-points, 1,152-point k-mesh for the density of states): 44 s on 16 vCPUs (AMD EPYC).", "Together these used 20 vCPU-minutes."]}}